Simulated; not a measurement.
{"material": "amorphous SiO₂/largely crystalline HfO₂ with an oxide layer of 75% Ti and 25% Ge", "family": "dipole layers between amorphous silica and largely crystalline hafnia", "design": {"dopant": "Ti", "codopant": "Ge", "share": 25}, "added_cations_1e14_per_cm2": {"Ge": 1.81, "Ti": 5.44}, "method": "Learned potentials made this structure. NEP89 quenched the two films, and PET-MAD relaxed them, and then, with every mass set to 25 u, melted the middle of the stack at 5000 K, held it at 3200 K for 4.5 ps, cooled it to 1400 K in 9 ps and then to 100 K, and relaxed it. r²SCAN at 500 eV (PAW, Γ point, dipole correction) then relaxed it for up to 12 steps, towards 0.12 eV/Å. Atoms tagged 0 stayed where the potentials put them, and those tagged 2 moved as one body. The undoped stacks' and crystalline oxides' values were calculated beforehand in the DFT code, with the same PAW files. A threshold shift is the vacuum step of a blank, which is the same stack with a layer of HfO₂, less this stack's.", "check_against_measurements": "This method missed its check: for six elements, differences between mean shifts were 0.32 V off, where 0.25 was allowed and predicting no change gives 0.44. That supports a large change's direction, and not its size. The other quantities are unchecked. No measured shift was compared for Ge. Measured with Ti alone, in other stacks: about +0.25 V for 1 nm of its oxide (Maeng et al., Applied Physics Letters 96, 082905, 2010).", "limits": "There is no silicon channel, gate metal or fixed charge, and the layer was put at the interface by hand. The potentials have no explicit long-range electrostatics. PET-MAD's energies favour large dipoles more than r²SCAN's do, so it probably exaggerates differences between layers. The slab's free faces can set its gap. The melt's height is fixed by an assumed volume for each oxide, which the added thickness mostly repeats.", "note": "This is one small glass. Its step scatters from glass to glass by 0.6 to 1.2 V, depending on the layer, so only the mean of many is a prediction. A state's shares are as the DFT code divides it among the atoms, and another division would give other shares.", "zero_of_the_shifts": "The blank only adds HfO₂ to HfO₂, which should shift nothing, yet its vacuum step lies 0.26 ± 0.05 V from that of the stack with no layer, for an unknown cause. So the zero of these shifts is unsure by about that much, and those from the blank were mostly more negative than the measured ones. This layer's mean shift is negative from the blank and positive from the stack with no layer, so the calculation doesn't show which way it moves a threshold.", "threshold_shift_of_all_cells_V": {"mean": -0.078, "standard_error": 0.054, "cells": 124, "mean_from_the_stack_with_no_layer": 0.187}, "r2SCAN": {"vacuum_step_hafnia_less_silica_eV": -2.027, "slab_gap_eV": 3.402, "highest_filled_state_shares": {"O": 0.96, "Si": 0.0, "Hf": 0.03, "Ti": 0.01, "Ge": 0.0}, "lowest_empty_state_shares": {"O": 0.22, "Si": 0.01, "Hf": 0.05, "Ti": 0.73, "Ge": 0.0}, "threshold_shift_V": 1.26, "largest_force_left_eV_per_angstrom": 0.051, "dopants": {"Ge": {"effective_coordination_number": 3.98, "oxygen_bond_angstrom": 1.737, "share_of_its_oxygens_on_Si": 0.62, "share_of_its_oxygens_on_Hf": 0.38}, "Ti": {"effective_coordination_number": 4.39, "oxygen_bond_angstrom": 1.873, "share_of_its_oxygens_on_Si": 0.32, "share_of_its_oxygens_on_Hf": 0.5}}, "Si_O_Si_bridges": 40, "oxygens_on_one_Si": 16, "O_O_bonds": 0}, "structure_from_the_learned_potentials": {"cell_angstrom": [10.5, 10.5, 29.0], "elements": "O Si Si O O Si Si O O Si O O O O O O Si Si O O O O O Si O O O O O Si O O Si Si Si O O O O O Si O Si O O Si O Si O O O O O O Si Si Si O Si O Si O O O O O Si Si Si O O O O O Hf O O O O O Hf O Hf O Hf O O O O Hf O O O O O Hf O Hf Hf O Hf O O Hf Hf O O O O Hf O O Hf O O Hf Hf O Hf Hf O Hf Hf O O O Hf O O O O Hf O Hf O O Hf Hf O O O O O O O O O Ti O Ge O Ti O O O O Ti O Ti O O Ti O Ge Ti O O O", "tags": "100010010110110111110011000011111010011100101100100110011100101100100111222212212121221211222221122221211212112212211212111111212112211222111111111111111111111111111111", "positions_angstrom": [[1.557, 3.284, 11.11], [0.858, 0.258, 6.592], [0.683, 7.931, 6.244], [0.767, 7.976, 7.874], [8.533, 4.501, 14.178], [5.648, 7.048, 6.498], [1.409, 3.101, 6.657], [1.597, 2.94, 13.751], [6.904, 7.275, 5.446], [2.082, 3.978, 12.497], [8.838, 8.567, 14.916], [8.52, 2.298, 8.119], [3.7, 4.024, 12.538], [6.293, 3.868, 13.019], [2.857, 6.079, 7.964], [0.007, 8.941, 12.621], [2.404, 6.823, 13.608], [4.894, 3.086, 13.068], [8.936, 7.678, 11.015], [1.948, 8.132, 9.82], [10.346, 3.455, 6.398], [1.143, 9.414, 5.71], [0.198, 1.291, 12.273], [9.54, 9.111, 11.348], [4.306, 6.373, 5.842], [8.108, 4.556, 6.898], [7.948, 8.412, 7.531], [8.141, 2.042, 5.646], [8.425, 10.247, 11.688], [7.474, 2.492, 9.395], [8.263, 5.252, 11.763], [2.451, 5.243, 10.066], [5.613, 7.956, 10.411], [8.178, 8.204, 5.91], [4.695, 1.604, 10.418], [1.36, 10.481, 8.114], [1.685, 6.778, 5.716], [5.062, 1.883, 12.01], [6.337, 9.14, 9.517], [0.518, 0.248, 14.685], [8.206, 0.493, 6.2], [6.148, 6.028, 7.646], [7.415, 5.035, 13.126], [6.993, 0.261, 7.294], [10.037, 2.896, 15.517], [1.215, 1.258, 13.541], [1.627, 2.932, 8.244], [8.802, 3.104, 6.723], [10.274, 9.64, 9.992], [5.395, 8.51, 7.228], [6.852, 3.969, 9.149], [8.418, 2.388, 10.722], [4.282, 7.293, 9.789], [9.749, 0.4, 6.714], [2.838, 5.842, 6.37], [2.343, 3.597, 9.677], [8.122, 6.373, 10.61], [6.558, 6.664, 10.51], [6.639, 9.308, 7.963], [1.596, 1.596, 6.024], [8.605, 2.992, 14.728], [2.412, 4.269, 6.084], [3.924, 0.199, 10.544], [6.136, 1.575, 9.616], [9.667, 7.594, 5.72], [8.064, 9.692, 5.205], [2.814, 6.751, 9.441], [0.899, 9.18, 8.965], [7.376, 5.182, 8.215], [8.535, 5.906, 9.112], [8.392, 1.904, 13.559], [3.772, 2.807, 9.77], [4.431, 6.605, 21.984], [4.101, 8.355, 23.795], [2.952, 10.105, 23.369], [6.91, 4.855, 23.748], [0.472, 8.757, 16.432], [9.354, 8.358, 23.792], [6.952, 10.109, 21.789], [10.15, 0.745, 17.356], [0.289, 1.355, 22.262], [1.675, 5.19, 16.034], [5.545, 4.854, 22.27], [7.505, 2.666, 15.839], [2.955, 3.105, 23.366], [1.658, 4.861, 23.745], [2.328, 1.456, 15.939], [6.958, 6.599, 21.787], [5.67, 4.778, 15.805], [9.857, 10.343, 19.188], [4.428, 3.105, 21.976], [4.427, 10.108, 21.984], [9.68, 6.609, 21.979], [1.656, 1.355, 23.735], [9.353, 4.861, 23.795], [3.06, 10.201, 19.8], [7.876, 7.077, 18.5], [8.208, 6.606, 23.372], [5.544, 1.358, 22.274], [9.351, 1.351, 23.79], [8.207, 3.106, 23.377], [6.096, 8.378, 20.231], [1.703, 3.109, 21.782], [1.357, 3.145, 19.675], [4.515, 3.119, 19.306], [6.959, 3.106, 21.791], [9.318, 3.255, 18.498], [9.679, 3.109, 21.987], [4.726, 10.185, 18.812], [2.586, 3.418, 15.945], [9.673, 10.106, 21.974], [6.912, 8.355, 23.741], [8.107, 8.109, 16.755], [1.703, 10.102, 21.782], [1.708, 6.605, 21.782], [7.674, 3.114, 19.742], [9.743, 6.412, 19.21], [4.098, 1.36, 23.794], [6.56, 10.226, 19.524], [2.955, 6.604, 23.37], [0.394, 4.925, 20.141], [3.855, 9.679, 12.328], [6.43, 6.455, 19.658], [4.624, 6.48, 18.806], [3.006, 1.823, 19.718], [8.22, 5.111, 19.891], [0.294, 4.86, 22.268], [1.268, 3.078, 17.617], [1.66, 8.357, 23.739], [5.718, 4.559, 20.219], [1.419, 6.748, 18.351], [8.207, 10.105, 23.371], [6.909, 1.36, 23.75], [2.897, 6.514, 19.699], [9.698, 6.515, 17.06], [4.1, 4.851, 23.789], [0.293, 8.359, 22.264], [5.541, 8.357, 22.27], [10.065, 8.342, 19.919], [6.379, 3.108, 18.203], [8.268, 1.048, 19.748], [0.356, 1.381, 20.158], [3.085, 9.629, 16.117], [5.766, 1.605, 20.194], [6.34, 7.601, 16.194], [2.658, 0.609, 13.304], [8.013, 9.631, 18.11], [5.499, 6.378, 15.09], [6.67, 6.347, 13.681], [8.962, 1.371, 12.014], [3.11, 8.334, 20.335], [0.936, 6.759, 16.539], [3.729, 6.472, 14.497], [4.423, 2.656, 14.611], [5.41, 8.59, 11.841], [4.888, 10.108, 14.001], [4.051, 0.525, 15.245], [2.991, 4.417, 19.754], [1.527, 10.296, 16.634], [3.989, 3.374, 17.328], [1.538, 10.075, 18.522], [10.489, 8.9, 14.441], [2.732, 8.058, 12.644], [10.125, 2.481, 17.2], [5.8, 2.908, 16.403], [5.316, 1.126, 16.416], [1.177, 7.337, 14.612], [1.708, 5.5, 12.898]]}, "structure_after_r2SCAN": {"cell_angstrom": [10.5, 10.5, 29.0], "elements": "O Si Si O O Si Si O O Si O O O O O O Si Si O O O O O Si O O O O O Si O O Si Si Si O O O O O Si O Si O O Si O Si O O O O O O Si Si Si O Si O Si O O O O O Si Si Si O O O O O Hf O O O O O Hf O Hf O Hf O O O O Hf O O O O O Hf O Hf Hf O Hf O O Hf Hf O O O O Hf O O Hf O O Hf Hf O Hf Hf O Hf Hf O O O Hf O O O O Hf O Hf O O Hf Hf O O O O O O O O O Ti O Ge O Ti O O O O Ti O Ti O O Ti O Ge Ti O O O", "tags": "100010010110110111110011000011111010011100101100100110011100101100100111222212212121221211222221122221211212112212211212111111212112211222111111111111111111111111111111", "positions_angstrom": [[1.469, 3.336, 11.08], [0.858, 0.258, 6.592], [0.683, 7.931, 6.244], [0.767, 7.976, 7.874], [8.354, 4.593, 14.205], [5.648, 7.048, 6.498], [1.409, 3.101, 6.657], [1.484, 3.023, 13.715], [6.904, 7.275, 5.446], [1.972, 4.066, 12.456], [8.683, 8.666, 14.834], [8.52, 2.298, 8.119], [3.587, 4.104, 12.494], [6.171, 3.95, 12.959], [2.857, 6.079, 7.964], [-0.018, 9.002, 12.591], [2.288, 6.905, 13.597], [4.774, 3.17, 13.041], [8.906, 7.705, 11.021], [1.931, 8.144, 9.832], [10.346, 3.455, 6.398], [1.143, 9.414, 5.71], [0.166, 1.331, 12.216], [9.506, 9.144, 11.32], [4.306, 6.373, 5.842], [8.108, 4.556, 6.898], [7.948, 8.412, 7.531], [8.141, 2.042, 5.646], [8.392, 10.283, 11.66], [7.461, 2.495, 9.384], [8.197, 5.293, 11.773], [2.413, 5.269, 10.063], [5.572, 7.999, 10.413], [8.178, 8.204, 5.91], [4.657, 1.646, 10.42], [1.36, 10.481, 8.114], [1.685, 6.778, 5.716], [4.958, 1.927, 12.027], [6.321, 9.162, 9.516], [0.378, 0.35, 14.643], [8.206, 0.493, 6.2], [6.148, 6.028, 7.646], [7.288, 5.114, 13.1], [6.993, 0.261, 7.294], [9.893, 3.006, 15.48], [1.132, 1.337, 13.517], [1.627, 2.932, 8.244], [8.802, 3.104, 6.723], [10.252, 9.649, 9.966], [5.395, 8.51, 7.228], [6.852, 3.969, 9.149], [8.42, 2.424, 10.694], [4.261, 7.314, 9.78], [9.749, 0.4, 6.714], [2.838, 5.842, 6.37], [2.304, 3.624, 9.67], [8.084, 6.408, 10.612], [6.523, 6.713, 10.524], [6.639, 9.308, 7.963], [1.596, 1.596, 6.024], [8.464, 3.064, 14.687], [2.412, 4.269, 6.084], [3.877, 0.243, 10.532], [6.111, 1.602, 9.645], [9.667, 7.594, 5.72], [8.064, 9.692, 5.205], [2.796, 6.767, 9.434], [0.899, 9.18, 8.965], [7.376, 5.182, 8.215], [8.51, 5.922, 9.125], [8.344, 1.997, 13.492], [3.74, 2.853, 9.784], [4.212, 6.774, 21.925], [3.882, 8.523, 23.736], [2.733, 10.274, 23.31], [6.69, 5.024, 23.69], [0.26, 8.882, 16.403], [9.135, 8.527, 23.733], [6.733, 10.277, 21.73], [9.97, 0.89, 17.319], [0.069, 1.524, 22.204], [1.46, 5.299, 15.993], [5.326, 5.023, 22.211], [7.34, 2.67, 15.758], [2.736, 3.274, 23.308], [1.438, 5.029, 23.686], [2.155, 1.566, 15.916], [6.739, 6.768, 21.728], [5.606, 4.882, 15.747], [9.648, 10.503, 19.14], [4.209, 3.274, 21.917], [4.208, 10.277, 21.925], [9.46, 6.778, 21.92], [1.437, 1.524, 23.676], [9.134, 5.029, 23.736], [2.847, 10.362, 19.765], [7.712, 7.258, 18.465], [7.989, 6.774, 23.313], [5.324, 1.526, 22.215], [9.132, 1.52, 23.732], [7.987, 3.275, 23.318], [5.908, 8.542, 20.168], [1.484, 3.278, 21.724], [1.176, 3.308, 19.629], [4.322, 3.287, 19.229], [6.739, 3.275, 21.732], [9.096, 3.425, 18.425], [9.46, 3.278, 21.928], [4.509, 10.35, 18.775], [2.385, 3.531, 15.907], [9.454, 10.274, 21.915], [6.693, 8.524, 23.682], [7.963, 8.25, 16.692], [1.484, 10.271, 21.723], [1.488, 6.774, 21.723], [7.467, 3.274, 19.687], [9.55, 6.564, 19.163], [3.878, 1.529, 23.736], [6.353, 10.388, 19.45], [2.736, 6.773, 23.311], [0.186, 5.073, 20.091], [3.807, 9.751, 12.33], [6.244, 6.624, 19.59], [4.43, 6.65, 18.744], [2.82, 1.991, 19.671], [8.013, 5.273, 19.84], [0.075, 5.028, 22.209], [1.077, 3.214, 17.576], [1.44, 8.526, 23.68], [5.52, 4.721, 20.153], [1.231, 6.894, 18.308], [7.987, 10.273, 23.312], [6.69, 1.528, 23.691], [2.716, 6.685, 19.649], [9.513, 6.648, 17.011], [3.88, 5.02, 23.731], [0.073, 8.528, 22.205], [5.322, 8.525, 22.212], [9.89, 8.501, 19.875], [6.198, 3.256, 18.133], [8.061, 1.211, 19.695], [0.152, 1.553, 20.099], [2.893, 9.718, 16.071], [5.568, 1.781, 20.132], [6.209, 7.704, 16.147], [2.58, 0.683, 13.326], [7.836, 9.778, 18.058], [5.386, 6.474, 15.038], [6.532, 6.441, 13.614], [8.934, 1.405, 11.98], [2.926, 8.496, 20.321], [0.759, 6.877, 16.5], [3.587, 6.5, 14.502], [4.302, 2.763, 14.582], [5.345, 8.652, 11.834], [4.79, 10.164, 14.034], [3.894, 0.603, 15.22], [2.802, 4.585, 19.706], [1.348, 10.414, 16.599], [3.813, 3.543, 17.252], [1.347, 10.211, 18.481], [10.345, 9.003, 14.403], [2.682, 8.132, 12.647], [9.931, 2.622, 17.166], [5.647, 3.018, 16.339], [5.101, 1.246, 16.421], [1.073, 7.462, 14.596], [1.588, 5.586, 12.873]]}, "run_times": ["melt and quench of 2 cells with the learned potential PET-MAD, 64 runs (168 atoms): 2,078 to 5,121 s each on 4 vCPUs (AMD EPYC, Intel Xeon).", "r²SCAN relaxation, 128 runs (168 atoms): 101 to 669 s each on 16 vCPUs (AMD EPYC, Intel Xeon).", "HSE06 single point, 4 runs (168 atoms): 376 to 597 s each on 16 vCPUs (AMD EPYC)."]}